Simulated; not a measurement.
{"formula": "NiIn", "space_group": "P6/mmm", "property": "lattice thermal conductivity", "of": {"temperature_K": 600}, "method": {"name": "the phonons' Boltzmann equation with three-phonon, four-phonon and isotope scattering but none by electrons, and wave-like tunnelling between branches, on forces from r²SCAN", "program": "The DFT code, phono3py 4.13 and FourPhonon 1.3, with our own scripts for the force constants", "known_error": "In our test on six metals, against the lattice's part in published calculations that have the electrons' scattering, three came within 15% and three were about 2 to 4 times too high, and four carbides and nitrides that we checked for their high values were 4 to 9 times too high."}, "notes": ["The conductivity is a mean over directions, for the perfect lattice as it is at 0 K, whether or not that survives to this temperature.", "The force constants were fitted to the forces in 92 randomly displaced supercells, without the long-range forces of Born charges, which need a gap.", "In r²SCAN the crystal has no gap, or one of under 0.1 eV. Heat that electrons carry, which is most of a good metal's, is left out, and so is their scattering of phonons. In our test, InAs, InSb and black phosphorus, whose calculated gaps are under 0.1 eV, came within 13% of their measured conductivities. Cu, TiC and θ-TaN came within 15% of the lattice's part in published calculations that have that scattering, but W was 4 times as high. Al was about 2 to 3.5 times as high as published even without it.", "The strongest bonds set the cubic forces' share, which says little of a loosely held atom.", "The carriers' medians are weighted by the heat that each mode carries, and that of the free path needn't be the product of the other two. These medians follow whichever modes still carry the heat, so more scattering can raise them.", "Branches are counted from the lowest at each wavevector.", "The phonons' mesh has 1,815 wavevectors, and a listed mode's share of the heat is that of all its equivalent wavevectors together. The modes nearest Γ also stand for the longer waves that the mesh misses, so their shares, and those of the lowest frequencies, depend on the mesh. The four-phonon rates are sampled at random, so the lifetime and share of a mode that is scattered mostly that way can be far off.", "Tunnelling between branches is in the conductivity, and is left out of the shares of the heat and of the medians. Tunnelling isn't calculated again for any figure in grains, with one isotope or without four-phonon scattering.", "The grains' walls are taken to scatter every phonon.", "The heat capacity and the diffusivity too are the vibrations' alone.", "The supercells' electrons are smeared by 0.2 eV, which weakens any anomaly that comes from the Fermi surface.", "Wavevectors q are in the reciprocal axes of the conventional cell."], "caution": "The crystal's structure or ground state is in some doubt; see the notes after the results.", "values": {"conductivity_W_per_m_K": 2.7, "conductivity_by_axis_W_per_m_K": {"a": 2.5, "b": 2.5, "c": 3.0}, "isotopically_pure_conductivity_W_per_m_K": 2.7, "conductivity_in_100_nm_grains_W_per_m_K": 2.3, "lattice_thermal_diffusivity_mm2_per_s": 1.1, "isochoric_heat_capacity_MJ_per_m3_K": 2.4, "heat_carriers": {"median_free_path_nm": 7.0, "median_speed_km_per_s": 2.1, "median_lifetime_ps": 3.5, "percent_of_heat_capacity_that_carries_half_the_heat": 3.6}, "frequency_below_which_heat_is_carried_cm-1": {"50%": 79, "90%": 165}, "percent_of_heat_by_frequency_cm-1": {"0 to 20": 5, "20 to 40": 20, "40 to 60": 15, "60 to 80": 11, "80 to 100": 13, "100 to 120": 12, "120 to 140": 10, "140 to 160": 3, "160 to 180": 3, "180 to 200": 3, "over 200": 4}, "percent_of_heat_by_branch": {"1": 13, "2": 17, "3": 24, "4": 6, "5": 7, "6": 11, "7 to 18": 22}, "modes_that_carry_the_most_heat": [{"branch": 3, "at": "q = (1/11, 0, 0)", "equivalent_wavevectors": 6, "frequency_cm-1": 32, "speed_km_per_s": 4.5, "lifetime_ps": 22, "percent_of_heat": 4.7}, {"branch": 3, "at": "q = (1/11, 0, 1/15)", "equivalent_wavevectors": 12, "frequency_cm-1": 38, "speed_km_per_s": 4.3, "lifetime_ps": 11, "percent_of_heat": 3.5}, {"branch": 2, "at": "q = (1/11, 0, 1/15)", "equivalent_wavevectors": 12, "frequency_cm-1": 24, "speed_km_per_s": 2.8, "lifetime_ps": 15, "percent_of_heat": 1.9}, {"branch": 1, "at": "q = (1/11, 0, 0)", "equivalent_wavevectors": 6, "frequency_cm-1": 16, "speed_km_per_s": 2.4, "lifetime_ps": 32, "percent_of_heat": 1.9}, {"branch": 2, "at": "q = (1/11, 0, 0)", "equivalent_wavevectors": 6, "frequency_cm-1": 16, "speed_km_per_s": 2.3, "lifetime_ps": 33, "percent_of_heat": 1.9}, {"branch": 1, "at": "q = (1/11, 0, 1/15)", "equivalent_wavevectors": 12, "frequency_cm-1": 20, "speed_km_per_s": 2.3, "lifetime_ps": 19, "percent_of_heat": 1.7}, {"branch": 3, "at": "q = (0, 0, 1/15)", "equivalent_wavevectors": 2, "frequency_cm-1": 26, "speed_km_per_s": 4.9, "lifetime_ps": 22, "percent_of_heat": 1.4}, {"branch": 3, "at": "q = (1/11, 0, 2/15)", "equivalent_wavevectors": 12, "frequency_cm-1": 54, "speed_km_per_s": 3.4, "lifetime_ps": 8.9, "percent_of_heat": 1.4}], "heat_capacity_weighted_anharmonic_linewidth_percent_of_frequency": 3.0, "cubic_forces_at_classical_thermal_displacements_percent_of_harmonic": 27, "four_phonon_percent_of_heat_carrying_phonons_scattering": 15, "tunnelling_percent_of_conductivity": 7}, "structure": {"cell": {"a": 5.222, "c": 4.323}, "sites": [["Ni", "3f", 0.5, 0, 0], ["In", "1a", 0, 0, 0], ["In", "2d", "1/3", "2/3", 0.5]], "relaxed_in": "r²SCAN", "starting_structure": "a calculated one from the Materials Project"}, "ground_state": {"method": "r²SCAN", "program": "dft", "energy_above_hull_meV_per_atom": 0, "magnetic_order": "none"}, "notes_on_the_results": {"notes": ["The conductivity would be 19% higher without four-phonon scattering, and 2% lower in the relaxation-time approximation.", "Our own correction for the longest sound waves, which phono3py's mesh samples poorly, gives 7% of the conductivity.", "A separate calculation of its harmonic spectrum, by frozen waves, found no imaginary mode at its own wavevectors.", "The remaining notes are on the crystal's structure and ground state.", "Learned potentials relaxed some other structures of this formula and put them higher, and DFT didn't calculate them, so one may still be lower."]}, "run_times": {"this_property": ["Drawing of randomly displaced supercells: 1 s on 4 vCPUs (AMD EPYC).", "r²SCAN single point, 94 runs: from 9 s (18 atoms, 60 k-points) to 2.3 min (30 atoms, 60 k-points) on 16 vCPUs, summing to 46 min.", "r²SCAN single point, 2 runs (18 atoms, 54 k-points): 39 s each on 4 vCPUs (AMD EPYC).", "phono3py and FourPhonon, phonon Boltzmann transport with three-phonon scattering and randomly sampled four-phonon processes, after a fit of force constants to given forces (6 atoms, 1,815 three-phonon q-points): 2.1 min on 16 vCPUs (Intel Xeon).", "Together these used 13 vCPU-hours."]}}